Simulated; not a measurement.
{"formula": "Ba6Bi2Al12O27", "space_group": "R3", "property": "refractive index and optical absorption", "method": {"name": "r²SCAN by independent particles, moved to HSE06's gap, without excitons, local fields, phonons or spin–orbit coupling", "program": "dft", "known_error": "In our tests on 54 crystals with direct gaps over 1.2 eV, it missed the refractive index measured below the gap by 3% on average, while Abbe numbers were about a quarter too high, and absorption near the edge was often only half the measured."}, "notes": ["If p, d or f levels of Bi form a band edge, spin–orbit coupling mixes them, which can brighten a weak or forbidden transition, though not one that parity forbids, and can shrink the spread between polarisations.", "The onsets share the error of HSE06's gap. In our tests on 56 compounds of Tl, Pb or Bi, HSE06 without spin–orbit coupling missed the measured gap by 0.5 eV on average, and was usually too wide.", "Coordinates of k are in the reciprocal axes of the conventional cell.", "The remaining notes are on the crystal's structure and ground state.", "With spin–orbit coupling a gap in r²SCAN is usually too narrow, so it needn't be nearer the real one than the gap without."], "caution": "Some of these results are doubtful; see the notes after them.", "values": {"refractive_index_at_long_wavelengths": 1.76, "electronic_permittivity": 3.1, "refractive_index_at_589_nm": 1.79, "refractive_index_at_589_nm_by_polarisation": {"across c": 1.78, "along c": 1.8}, "birefringence_at_long_wavelengths": 0.015, "birefringence_at_589_nm": 0.014, "abbe_number": 38, "onset_of_direct_absorption_at_1_per_μm_eV": 5.15, "onset_above_band_gap_eV": 0.43, "onset_of_direct_absorption_at_10_per_μm_eV": 5.31, "direct_absorption_at_589_nm_per_μm": 0, "efficiency_of_an_ideal_solar_cell_0.5_μm_thick_by_direct_absorption_percent": 0.0}, "structure": {"cell": {"a": 18.241, "c": 7.383}, "sites": [["Ba", "9b", 0.0808, 0.517, 0], ["Ba", "9b", 0.1878, 0.7721, 0.8231], ["Bi", "3a", 0, 0, 0.0215], ["Bi", "3a", 0, 0, 0.432], ["Al", "9b", 0.0163, 0.2772, 0.9434], ["Al", "9b", 0.0719, 0.682, 0.2079], ["Al", "9b", 0.0798, 0.885, 0.7808], ["Al", "9b", 0.1918, 0.0792, 0.7097], ["O", "9b", 0.015, 0.7242, 0.3131], ["O", "9b", 0.0243, 0.1422, 0.6389], ["O", "9b", 0.0551, 0.3754, 0.837], ["O", "9b", 0.0615, 0.592, 0.3146], ["O", "9b", 0.0816, 0.5127, 0.6184], ["O", "9b", 0.089, 0.0041, 0.2302], ["O", "9b", 0.137, 0.3969, 0.5049], ["O", "9b", 0.1441, 0.1211, 0.8584], ["O", "9b", 0.181, 0.7594, 0.2011]], "relaxed_in": "r²SCAN", "starting_structure": "a guess, made by putting other elements into another crystal's structure, and relaxing or resizing it with learned potentials"}, "ground_state": {"method": "r²SCAN", "program": "dft", "energy_above_hull_meV_per_atom": 0, "magnetic_order": "none"}, "notes_on_the_results": {"notes": ["Every transition is moved up by 0.76 eV, which makes the least direct gap 4.72 eV, as in HSE06. That is also its band gap.", "The transition across r²SCAN's least direct gap, at the zone-boundary point k = (0.5, 0.5, 0), is forbidden or nearly so: its Kane energy 2|p|²/m is under 0.01 eV. The first transition at that point whose mean Kane energy is 1 eV or more lies 1.25 eV higher.", "Direct absorption that is under 1 per μm, but can still matter in a thick piece, begins at the least direct gap of 4.72 eV.", "Some polarisation reaches 1 per μm at 5.12 eV, and at 5.56 eV all of them do, a spread of 0.44 eV. By axis, it is first reached at 5.12 eV across c and 5.56 eV along c.", "Up to 12 eV, the mean ε₂, smoothed by 0.1 eV, has peaks of 1.3 at 5.5 eV, 2.2 at 6.0 eV, 2.4 at 7.4 eV and 3.0 at 10.1 eV.", "Spin–orbit coupling, which is left out, narrows the least direct gap by 0.57 eV, and may move the onsets by as much.", "The remaining notes are on the crystal's structure and ground state.", "The ground state's band edges weren't searched for again with spin–orbit coupling, so its gap with that may be too wide.", "Without spin–orbit coupling, a wide gap in r²SCAN of an oxide of Bi is typically within about 10% of the measured edge of absorption."]}, "run_times": {"this_property": ["HSE06 single point with band energies (47 atoms, 7 k-points, bands at 3 k-points): 65 s on 16 vCPUs (AMD EPYC).", "r²SCAN single point with independent-particle optics (47 atoms, 28 k-points, 322 bands, k·p interpolation between the k-points): 61 s on 16 vCPUs (AMD EPYC).", "r²SCAN single point with independent-particle optics (47 atoms, 28 k-points, 1 k-point for the optics, 113 empty bands): 39 s on 16 vCPUs (AMD EPYC).", "Together these used 44 vCPU-minutes."]}}